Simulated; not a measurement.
{"formula": "BaH2SiP4O14", "space_group": "P-1", "property": "Seebeck coefficient against doping and temperature", "of": {"carriers": "holes"}, "method": {"name": "Boltzmann equation at a constant relaxation time, on r²SCAN's bands with spin–orbit coupling", "program": "The DFT code and BoltzTraP2 26.3.1", "known_error": "In our only tests with gaps over 1 eV in r²SCAN, on three oxides and TiCoSb, whose gaps reach 2.2 eV, it fell short of all 14 measured coefficients, typically by a third. Our checks add no k-points between the lines that a note describes, so a value can occasionally be off by several times what they show, above all where many bands cross near an edge, as in a supercell."}, "notes": ["Each mass is that of one parabolic band with as many holes and the same conductivity or Seebeck coefficient.", "The values without an axis are for grains of all orientations side by side. In so low a symmetry the axes are the conductivity's principal ones, which are found anew at each doping and temperature.", "While one sign of carrier conducts, the coefficient depends on how the relaxation time changes with energy, and not on its length. The second set of values has scattering in proportion to the density of states, which in doped crystals missed measurements by more, nearly always falling short, and sometimes had the wrong sign.", "Doping only moves the Fermi level in the static crystal's bands, which is crude at 10²¹ per cm³. Phonon drag and polarons are left out, and whether the crystal can be so doped or so heated isn't calculated.", "The remaining notes are on the crystal's structure and ground state.", "The gap in r²SCAN is typically 20 to 30% too narrow, by our tests."], "caution": "Some of these results are doubtful; see the notes after them.", "structure": {"cell": {"a": 4.614, "b": 6.613, "c": 9.024, "alpha": 75.14, "beta": 85.55, "gamma": 75.82}, "sites": [["Ba", "1a", 0, 0, 0], ["H", "2i", 0.4582, 0.4583, 0.1693], ["Si", "1b", 0, 0, 0.5], ["P", "2i", 0.0954, 0.5614, 0.7376], ["P", "2i", 0.4138, 0.1687, 0.6651], ["O", "2i", 0.0736, 0.2285, 0.3642], ["O", "2i", 0.1137, 0.5613, 0.1658], ["O", "2i", 0.1491, 0.0743, 0.6483], ["O", "2i", 0.2884, 0.4258, 0.6267], ["O", "2i", 0.3206, 0.6118, 0.8349], ["O", "2i", 0.3542, 0.8524, 0.4616], ["O", "2i", 0.4871, 0.9093, 0.172]], "relaxed_in": "r²SCAN", "starting_structure": "a measured one from the Crystallography Open Database"}, "values": {"net_doping_per_cm3": [1e+18, 1e+19, 1e+20, 1e+21], "seebeck_coefficient_microvolt_per_K": {"300 K": [768, 570, 371, 170], "600 K": [809, 611, 412, 212], "900 K": [839, 641, 442, 244]}, "seebeck_coefficient_with_scattering_by_density_of_states_microvolt_per_K": {"300 K": [758, 559, 362, 168], "600 K": [809, 611, 412, 213], "900 K": [835, 636, 438, 238]}, "seebeck_coefficient_by_axis_microvolt_per_K": {"best conducting": {"300 K": [771, 572, 374, 174], "600 K": [808, 610, 411, 210], "900 K": [834, 636, 437, 237]}, "second": {"300 K": [760, 562, 363, 160], "600 K": [805, 606, 408, 208], "900 K": [839, 640, 442, 244]}, "third": {"300 K": [783, 584, 386, 184], "600 K": [831, 632, 434, 235], "900 K": [871, 673, 474, 277]}}, "conductivity_over_relaxation_time_1e18_per_ohm_m_s": {"300 K": [0.0036, 0.036, 0.36, 3.3], "600 K": [0.0025, 0.025, 0.25, 2.3], "900 K": [0.0019, 0.019, 0.19, 1.8]}, "conductivity_over_relaxation_time_by_axis_1e18_per_ohm_m_s": {"best conducting": {"300 K": [0.0062, 0.062, 0.62, 5.8], "600 K": [0.0044, 0.044, 0.44, 4.1], "900 K": [0.0033, 0.033, 0.33, 3.1]}, "second": {"300 K": [0.0037, 0.037, 0.36, 3.3], "600 K": [0.0024, 0.024, 0.24, 2.2], "900 K": [0.0018, 0.018, 0.18, 1.7]}, "third": {"300 K": [0.00087, 0.0087, 0.086, 0.84], "600 K": [0.00069, 0.0069, 0.069, 0.66], "900 K": [0.0006, 0.006, 0.06, 0.58]}}, "fermi_level_below_the_valence_band_top_eV": {"300 K": [-0.18, -0.12, -0.06, 0.01], "600 K": [-0.4, -0.29, -0.17, -0.04], "900 K": [-0.64, -0.47, -0.29, -0.1]}, "conductivity_mass_in_electron_masses": {"300 K": [7.9, 7.9, 7.9, 8.5], "600 K": [11, 11, 11, 12], "900 K": [15, 15, 15, 16]}, "seebeck_mass_in_electron_masses": {"300 K": [8.4, 8.4, 8.3, 7.4], "600 K": [5.8, 5.8, 5.7, 5.3], "900 K": [4.9, 4.9, 4.8, 4.6]}, "highest_power_factor_over_relaxation_time_1e10_W_per_m_K2_s": {"300 K": 9.7, "600 K": 10, "900 K": 11}, "doping_at_that_power_factor_per_cm3": {"300 K": 8e+20, "600 K": 1e+21, "900 K": 1e+21}, "seebeck_coefficient_at_that_power_factor_microvolt_per_K": {"300 K": 190, "600 K": 212, "900 K": 244}, "gap_of_these_bands_eV": 6.67}, "ground_state": {"method": "r²SCAN", "program": "dft", "energy_above_hull_meV_per_atom": 0, "magnetic_order": "none"}, "notes_on_the_results": {"notes": ["The holes are so heavy that they may hop rather than move in bands, which the calculation assumes.", "The bands have a gap of 6.67 eV, against a gap of 6.67 eV without spin–orbit coupling.", "Within 0.3 eV of their top, the valence bands have maxima at Γ (one valley), at the zone-boundary point k = (0, 0.5, 0) (one valley, 0.12 eV lower) and at a point near k = (0.17, 0.1, 0.5) (2 valleys, 0.21 eV lower). Here k is in the reciprocal axes of the conventional cell. Valleys with a barrier of under 15 meV between them count as one. Where two bands cross, the interpolation can make the crossing look like a valley.", "The sums count the calculated bands' states within 1.2 eV of the band edges, with BoltzTraP2's limit on the Fermi function's argument (fd._FD_XMAX) set to 60. For the second set, our script finds the mean squared velocity at each energy in bins of 0.005 meV, on up to eight randomly shifted k-meshes.", "BoltzTraP2 interpolated the bands from 1,348 k-points that symmetry leaves distinct, and misses further points near the edges by about 1 meV. The crystal's lattice planes lie up to 8.7 Å apart, so each k-point near a band edge was put on a line of 16 across the zone, at right angles to those planes. As a check, the sums were repeated with lines of half as many, and with a Fourier series that is smoother from one line to the next, each time with other random shifts. That changes the given tables of Seebeck coefficients and conductivities by 1% or less, with a coefficient's size taken as at least 86 μV/K and at most 500.", "The highest power factor is sought among the dopings of 10¹⁷ to 10²¹ per cm³ that give the coefficient the carriers' own sign, and leave the Fermi level within 0.5 eV of the gap. At 600 and 900 K it is still rising at one of those limits."]}, "run_times": {"this_property": ["r²SCAN+SOC single point with band energies, 3 runs (22 atoms, 40 k-points): from 21 s (bands at 20 k-points) to 47 s (bands at 108 k-points) on 16 vCPUs (AMD EPYC), summing to 1.8 min.", "r²SCAN+SOC single point with band energies, 5 runs (22 atoms, 40 k-points): from 2.6 min to 3.7 min (both of those: bands at 235 k-points) on 16 vCPUs (Intel Xeon), summing to 15 min.", "BoltzTraP2, band interpolation and Boltzmann transport, 3 runs (22 atoms, 13 bands): from 36 s to 41 s (both of those: 1,348 irreducible k-points) on 4 vCPUs (AMD EPYC), summing to 1.9 min.", "BoltzTraP2, band interpolation and search for valleys (22 atoms, 13 bands, 178 irreducible k-points): 3 s on 4 vCPUs (Intel Xeon).", "Together these used 4.7 vCPU-hours."]}}